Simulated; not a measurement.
{"formula": "Ca8Mg2Ir", "space_group": "C2/m", "property": "relaxed structure and formation energy", "method": {"name": "r²SCAN", "program": "dft", "known_error": "On alloys and other crystals with few anions or none in our tests, it missed measured formation enthalpies by 0.05 eV per atom and volumes by 1.5% on average. Its competing phases and elements may have used any of our builds. Put on one zero, their energies agreed within 0.13 meV per atom in nine of ten, but about one magnetic run in fifty ended in another state."}, "notes": ["A learned potential took the relaxation's first steps, and DFT finished it. No distortion of lower symmetry was looked for, except any that an order of spins or orbitals brings, so the crystal may be unstable against one.", "The values with spin–orbit coupling rest on a further run, with no atom moved. All the others leave it out.", "The hull is built from a list of measured and predicted phases of these elements, in the same method. Most of those were relaxed by a learned potential and then loosely by DFT, which in a few left the potential's cell as it was.", "In our tests the cohesive energies of 22 transition metals missed by 0.4 eV per atom on average, and a compound carries its elements' errors in proportion.", "The states at the Fermi level are averaged over about 0.1 eV.", "A label such as Ca1 counts that element's sites, in the structure's order.", "The formation energy is relative to fcc Ca, hcp Mg and fcc Ir.", "Our list of phases has no other structure of this formula, so none was compared."], "structure": {"cell": {"a": 19.35, "b": 5.663, "c": 7.212, "beta": 110.55}, "sites": [["Ca", "4i", 0.0912, 0, 0.4019], ["Ca", "4i", 0.1366, 0, 0.946], ["Ca", "4i", 0.292, 0, 0.7192], ["Ca", "4i", 0.4855, 0, 0.2081], ["Mg", "4i", 0.3185, 0, 0.2781], ["Ir", "2a", 0, 0, 0]], "relaxed_in": "r²SCAN", "before_relaxation": {"source": "a calculated one from the Alexandria database", "space_group": "C2/m", "cell": {"a": 19.345, "b": 5.619, "c": 7.231, "beta": 110.4}, "sites": [["Ca", "4i", 0.0918, 0, 0.4052], ["Ca", "4i", 0.1383, 0, 0.9478], ["Ca", "4i", 0.2927, 0, 0.7161], ["Ca", "4i", 0.4844, 0, 0.2073], ["Mg", "4i", 0.3179, 0, 0.2768], ["Ir", "2a", 0, 0, 0]]}}, "values": {"formation_energy_eV_per_atom": -0.103, "energy_above_hull_meV_per_atom": 62, "cohesive_energy_eV_per_atom": 2.58, "band_gap_eV": 0.0, "states_at_fermi_level_per_eV_per_atom": 0.89, "unenhanced_sommerfeld_coefficient_mJ_per_K2_per_mol_of_atoms": 2.1, "density_g_per_cm3": 2.52, "volume_Å3_per_atom": 33.63, "magnetic_order": "none", "formation_energy_with_spin_orbit_eV_per_atom": -0.095, "band_gap_with_spin_orbit_eV": 0.0, "states_at_fermi_level_with_spin_orbit_per_eV_per_atom": 0.9, "dimensions_of_bonding": 3, "is_polar": false, "nearest_neighbours_Å": {"Ca–Ir": 2.8, "Ca–Ca": 3.24, "Ca–Mg": 3.4}, "neighbours": {"Ca1": "1 Ir at 2.82 Å, 7 Ca at 3.49 to 3.91 Å and 2 Mg at 3.68 Å", "Ca2": "1 Ir at 2.80 Å, 3 Mg (1 at 3.49 and 2 at 3.52 Å) and 7 Ca at 3.60 to 3.89 Å", "Ca3": "4 Mg (1 at 3.40, 2 at 3.55 and 1 at 3.88 Å) and 10 Ca at 3.66 to 4.15 Å", "Ca4": "8 Ca (5 at 3.24 to 3.60 and 3 at 4.05 to 4.15 Å), 2 Ir at 3.26 Å and 1 Mg at 3.44 Å", "Mg": "10 Ca at 3.40 to 3.88 Å", "Ir": "8 Ca (2 at 2.80, 2 at 2.82 and 4 at 3.26 Å) [distorted cube]"}, "lowest_mixture_of_other_formulas": [{"formula": "Ca5Ir", "space_group": "Pnma", "share_of_atoms": 0.545, "formation_energy_eV_per_atom": -0.237, "structure_is_from": "the Materials Project"}, {"formula": "CaMg2", "space_group": "P6_3/mmc", "share_of_atoms": 0.273, "formation_energy_eV_per_atom": -0.131, "structure_is_from": "the Materials Project"}, {"formula": "Ca", "share_of_atoms": 0.182}], "energy_above_that_mixture_meV_per_atom": 62}, "notes_on_the_results": {"notes": ["No moments survive from a start with parallel spins."]}, "run_times": {"relaxation_and_ground_state": ["The learned potential PET-MAD, first guess at the structure, which DFT may not use (11 atoms): 11 s on 4 vCPUs (Intel Xeon).", "r²SCAN single point, 2 runs (11 atoms): 14 s (24 k-points, spin-polarised) and 15 s (100 k-points, light settings) on 4 vCPUs (AMD EPYC).", "r²SCAN single point, 2 runs (11 atoms): 11 s (100 k-points, spin-polarised, light settings) and 12 s (243 k-points) on 16 vCPUs (AMD EPYC).", "r²SCAN relaxation (11 atoms, 135 k-points, 4 steps): 16 s on 16 vCPUs (AMD EPYC).", "r²SCAN single point with band energies (11 atoms, 144 k-points, bands at 164 k-points): 22 s on 16 vCPUs (AMD EPYC).", "r²SCAN single point with density of states (11 atoms, 48 k-points, 384-point k-mesh for the density of states): 13 s on 16 vCPUs (AMD EPYC).", "r²SCAN+SOC single point with density of states (11 atoms, 48 k-points, 384-point k-mesh for the density of states): 46 s on 16 vCPUs (AMD EPYC).", "Together these used 35 vCPU-minutes."]}}